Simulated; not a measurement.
{"formula": "ScFeRu2C", "space_group": "P4/mmm", "property": "Mössbauer parameters", "of": {"nucleus": "99Ru"}, "method": {"name": "r²SCAN", "program": "dft", "known_error": "In our tests its isomer shifts missed 11 measured ones by 0.06 mm/s on average, of a range of 1.9."}, "notes": ["The parameters are for atoms at rest. Velocities are for the γ ray of 89.4 keV. The coupling is eQVzz, for the excited level's tabulated quadrupole moment Q of +231 mb (Stone, IAEA, INDC(NDS)-0833, 2021).", "The hyperfine field rests on the calculated magnetic order, leaves out its orbital and dipolar parts, which can be as large, and isn't given as a value. In our tests on two oxides, with parallel spins, it was 0.9 and 2.9 times the measured one.", "The isomer shift is against Ru metal, from the density at the nucleus by a straight line that is fitted to the measured shifts of 11 sites. Four of those are complex ions, which we calculated in salts of our own choice. We haven't compared this nucleus's calculated couplings with measured ones.", "The gradients are those of the magnetic state, whose order, uneven filling of the orbitals or slight distortion can give a site a gradient or an asymmetry that the structure's symmetry forbids.", "The remaining notes are on the crystal's structure and ground state.", "r²SCAN puts the magnetic metals Cr, Fe and Co too low in energy beside many of their compounds, so one that has been made can seem unstable, most of all where that element is among its competing phases.", "r²SCAN can give a metal moments that are too large, or that the real one lacks, and can choose the wrong order."], "values": {"sites": {"Ru": {"isomer_shift_mm_per_s": -0.28, "quadrupole_coupling_mm_per_s": -0.44, "Vzz_1e21_V_per_m2": -5.68, "asymmetry": 0.34, "Vzz_axis": "at right angles to c (towards a neighbouring C)", "contact_hyperfine_field_T": null}}}, "structure": {"cell": {"a": 4.113, "c": 3.82}, "sites": [["Sc", "1a", 0, 0, 0], ["Fe", "1c", 0.5, 0.5, 0], ["Ru", "2e", 0, 0.5, 0.5], ["C", "1d", 0.5, 0.5, 0.5]], "relaxed_in": "r²SCAN", "starting_structure": "a calculated one from the Alexandria database"}, "ground_state": {"method": "r²SCAN", "program": "dft", "energy_above_hull_meV_per_atom": 38, "magnetic_order": "antiferromagnetic"}, "notes_on_the_results": {"notes": ["At Ru the calculation gives a contact hyperfine field of zero.", "By Löwdin's projections, Ru's d orbitals hold 7.38 electrons, and dxy + dx²−y² − (dxz + dyz)/2 − dz² is +0.52, with z along the axis of Vzz. These counts move charge from anions to cations, so they compare only between sites with like neighbours, and to about 0.03 electron. A positive imbalance makes Vzz more positive, but uneven p orbitals, which aren't counted, often outweigh it."]}, "run_times": {"this_property": ["r²SCAN single point with electric field gradients, 2 runs (10 atoms, spin-polarised): 47 s (1,408 k-points) and 98 s (2,940 k-points) on 16 vCPUs (AMD EPYC).", "r²SCAN single point (10 atoms, 648 k-points, spin-polarised): 1.8 min on 4 vCPUs (AMD EPYC).", "Together these used 46 vCPU-minutes."]}}